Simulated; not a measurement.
{"formula": "Sr4P2Te", "space_group": "Fd-3m", "property": "band gap under pressure", "method": {"name": "r²SCAN+rVV10, from cells of slightly less and more volume with the shape and atoms relaxed, at 0 K", "program": "dft", "known_error": "In our tests of r²SCAN on nine mostly stiff crystals without moments, the gap's dE/d ln V was on average 1.0 eV from the measured one and its dE/dP 7 meV per GPa, though a soft crystal's error per GPa can be many times that."}, "notes": ["The slopes leave out spin–orbit coupling, which can change them.", "The remaining notes are on the crystal's structure and ground state.", "The gap in r²SCAN+rVV10 is typically 20 to 30% too narrow, by our tests."], "caution": "Some of these results are doubtful; see the notes after them.", "structure": {"origin_choice": 2, "cell": {"a": 13.007}, "sites": [["Sr", "32e", 0.2322, 0.2322, 0.2322], ["P", "16c", 0, 0, 0], ["Te", "8b", 0.375, 0.375, 0.375]], "relaxed_in": "r²SCAN+rVV10", "starting_structure": "a calculated one from the Alexandria database"}, "values": {"gap_slope_with_pressure_meV_per_GPa": 10.7, "gap_slope_with_log_volume_eV": -0.35, "least_direct_gap_slope_with_log_volume_eV": -0.41, "hydrostatic_bulk_modulus_GPa": 32.8}, "ground_state": {"method": "r²SCAN+rVV10", "program": "dft", "energy_above_hull_meV_per_atom": 77, "band_gap_eV": 1.66, "band_gap_with_spin_orbit_eV": 1.66, "magnetic_order": "none"}, "notes_on_the_results": {"notes": ["With 2% less and more volume (steps of 0.02 in ln V), and the shape and atoms relaxed, the pressure changes by +0.68 and −0.63 GPa, which is a bulk modulus of 32.8 GPa.", "The r²SCAN+rVV10 gap changes by +6 meV when squeezed and by −8 meV when stretched, so dE/d ln V is −0.35 eV and dE/dP is 10.7 meV per GPa.", "The least direct gap changes by +7 meV when squeezed and by −10 meV when stretched, so its dE/d ln V is −0.41 eV and its dE/dP is 12.6 meV per GPa.", "A slope of under 1 eV in the volume is within the method's error, so even its sign is unsure.", "The remaining notes are on the crystal's structure and ground state.", "The crystal's relaxation began in space group I4_1/amd with 14 atoms in the primitive cell, and ended within 0.03 Å of the higher symmetry of space group Fd-3m."]}, "run_times": {"this_property": ["r²SCAN+rVV10 relaxation in a fixed cell, 5 runs (14 atoms, 75 k-points): from 5 s (1 step) to 14 s (3 steps) on 16 vCPUs (AMD EPYC), summing to 48 s.", "r²SCAN+rVV10 single point with band energies, 3 runs (14 atoms, 16 k-points, bands at 32 k-points): 8 to 11 s each on 16 vCPUs (AMD EPYC), summing to 29 s.", "Together these used 21 vCPU-minutes."]}}